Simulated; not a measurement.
{"formula": "Cu2MnGeS4", "space_group": "Pmn2_1", "property": "surface energy and band edges", "of": {"face": "(1 2 0)", "termination": "CuS, with MnS at 0.28 Å and S at 1.39 Å beneath it as cut"}, "method": {"name": "r²SCAN on a slab, with HSE06 for the band edges that are marked so", "program": "dft", "known_error": "Magnets with a gap are untested, and on ten faces of other crystals ionisation energies were on average 0.8 eV too low in r²SCAN and 0.4 eV off in HSE06, and up to 1.7 and 1.1 too low."}, "notes": ["The slab was started in the crystal's magnetic order, and no other was tried at the face.", "The moments are sizes, for each element's outermost atoms, however deep those lie. Each is within a sphere whose radius is about 0.4 of its atom's shortest bond, so a change in that bond at the face changes the value by that alone.", "The cut isn't flat, but goes round some atoms.", "The cut breaks 7.8 Cu–S (2.30 to 2.31 Å) and 2.0 Mn–S (2.43 Å) bonds per nm², for the two new faces together.", "The slab's atoms weren't shaken in DFT, so any distortion that orders the orbitals at the face may have been missed. In our tests with a U on six faces whose ions have a choice of orbitals, shaking lowered two surface energies, by 12 and 23%.", "The slab is bare and stoichiometric. A learned potential (PET-OMat) chose its cut and starting positions, from which r²SCAN relaxed it, with its middle held. A reconstruction may have been missed.", "The remaining notes are on the crystal's structure and ground state.", "r²SCAN can choose the wrong magnetic order, or give one to a crystal that really has none."], "caution": "The crystal's structure or ground state is in some doubt; see the notes after the results.", "structure": {"cell": {"a": 7.569, "b": 6.468, "c": 6.216}, "sites": [["Cu", "4b", 0.2495, 0.1734, 0], ["Mn", "2a", 0, 0.3398, 0.4939], ["Ge", "2a", 0, 0.6732, 0.9934], ["S", "2a", 0, 0.3432, 0.8822], ["S", "2a", 0, 0.6865, 0.3552], ["S", "4b", 0.2385, 0.8403, 0.8668]], "relaxed_in": "r²SCAN", "starting_structure": "a calculated one from the Materials Project", "slab": {"atoms": 192, "thickness_A": 17.8, "surface_cell": {"a": 12.43, "b": 16.46, "gamma": 90.0}}}, "values": {"surface_energy_J_per_m2": 0.34, "ionisation_energy_eV": 5.12, "electron_affinity_eV": 3.98, "ionisation_energy_hse06_eV": 5.71, "electron_affinity_hse06_eV": 3.65, "gap_at_face_eV": 1.14, "tensile_surface_stress_averaged_over_directions_N_per_m": -0.1, "outer_atoms_move_out_from_slab_middle_A": {"Cu": -0.55, "S": 0.0}, "moment_within_spheres_of_topmost_atoms_μB": {"Mn": 4.13}, "their_moment_within_spheres_in_the_crystal_μB": {"Mn": 4.15}}, "ground_state": {"method": "r²SCAN", "program": "dft", "energy_above_hull_meV_per_atom": 0, "magnetic_order": "antiferromagnetic"}, "notes_on_the_results": {"notes": ["The remaining notes are on the crystal's structure and ground state.", "Without a U, the gap in r²SCAN of a compound with moments on an open d shell can be several times too narrow."]}, "run_times": {"this_property": ["The learned potential PET-OMat, first guess at the structure, which DFT may not use (32 atoms): 8 s on 4 vCPUs (AMD EPYC).", "The learned potential PET-OMat, screening and relaxations of candidate slabs, 5 runs: from 8 s (at most 96 atoms) to 6.4 min (at most 175 atoms, 6 faces) on 16 vCPUs (AMD EPYC), summing to 14 min.", "r²SCAN relaxation in a fixed cell, 6 runs (spin-polarised, cell with vacuum): from 47 s (64 atoms, 4 k-points, 4 steps) to 4.8 min (192 atoms, 2 k-points, 5 steps) on 16 vCPUs (AMD EPYC), summing to 15 min.", "r²SCAN single point, 12 runs (spin-polarised): from 24 s (32 atoms, 20 k-points) to 8.0 min (192 atoms, 4 k-points, cell with vacuum) on 16 vCPUs (AMD EPYC), summing to 29 min.", "r²SCAN single point with band energies, 4 runs (spin-polarised): from 17 s (32 atoms, 16 k-points, bands at 1 k-point) to 33 min (192 atoms, 4 k-points, bands at 14 k-points, cell with vacuum) on 16 vCPUs (AMD EPYC), summing to 58 min.", "HSE06 single point with band energies (32 atoms, 16 k-points, bands at 1 k-point, spin-polarised): 99 s on 32 vCPUs (AMD EPYC).", "HSE06 single point, 3 runs (spin-polarised, cell with vacuum): from 69 min (128 atoms, 1 k-point) to 3.1 h (96 atoms, 4 k-points) on 32 vCPUs, summing to 5.9 h.", "Together these used 222 vCPU-hours.", "These runs were for 3 cuts of its faces together."]}}